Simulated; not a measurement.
{"material": "amorphous Al₀.₈Sc₀.₂O₀.₉₁N₀.₃₉ on GaN", "family": "amorphous insulators on GaN and silicon carbide", "design": {"channel": "GaN", "host": "Al", "guest": "Sc", "share": 0.2, "nitrogen": 0.3}, "what": "one periodic stack of amorphous Al₀.₈Sc₀.₂O₀.₉₁N₀.₃₉ and GaN(0001), with two interfaces", "formula": "Al48Ga120Sc12H18N146O60", "method": "Quenched from the melt with the learned potential PET-MAD, and partly relaxed in r²SCAN with the channel's inner planes held. The barriers use this stack's line-up, HSE06 edges for the channel, and dielectric-dependent PBE0 edges for the vibrating glass. The channel is two mirrored halves, whose backs are capped with hydrogen and face each other across a gap.", "check_against_measurements": {"summary": "Barriers for holes were compared with 18 photoemission values from three groups, mostly of simple oxides on GaN. A change of insulator within one group's values was 0.63 eV off, against 1.03 eV for predicting no change, but among the metal oxides alone it was hardly better than predicting no change. Barriers for electrons failed the same check (1.6 eV off, no better than no change), and oxynitrides, the interface's own dipole and the other properties are unchecked.", "properties": {"barrier for holes": {"bar": "missed, with an error in a change of 0.63 eV, where 0.5 was allowed and predicting no change gives 1.03", "least_change_taken_as_resolved": "0.65 eV"}}, "failed": {"barrier for electrons": "an error in a change of 1.63 eV, against a bar of 0.50 and 1.60 for predicting no change"}}, "known_limit": "Against 12 measured cases on GaN and SiC, ten of this method's conduction edges were within about 0.8 eV, as often high as low. MgO's was about 3 eV too low, and that of an oxide of Al and Ti 1.5 eV too high. So a change in the barrier for electrons between insulators was no better than predicting none.", "caveats": ["By our own rule, a cell is partly crystallised if its cations' strongest Bragg peak is over half a perfect crystal's. Glassy ones have 0.15 to 0.4 of it, and some lie between.", "The hybrid's gaps of these glasses can miss those of real films by about 2 eV either way. Silica's is 9.9 eV against a measured 8.9 (Afanas'ev and Stesmans, 2000), and MgO's barriers on GaN are 2.3 eV for holes and 0.1 for electrons, against a measured 1.2 and 2.8 (Supardan and colleagues, 2019)."], "against_photoemission": "This very pair wasn't compared. In the check's Al₂O₃ on GaN, the insulator's conduction edge over the channel's valence edge is 0.13 eV above the median of 3 series of measurements (whose values span 0.8 eV), and the barrier for holes is within 0.1 eV of the median of 2 series of measurements (whose values span 0.8 eV). Nitrogen moves the valence edge, and this design may miss by another amount.", "quench_ps": 13.8, "partly_crystallised": false, "strongest_bragg_peak_of_the_cations": 0.255, "barriers_ev": {"electrons": 1.584, "holes": 0.493}, "r2scan_gap_at_one_k_point_ev": 1.05, "largest_force_left_ev_angstrom": 0.048, "structure_from_learned_potential": {"lattice_angstrom": [[9.567, 5.524, 0.0], [-9.567, 5.524, 0.0], [0.0, 0.0, 47.165]], "sites_fractional": [["Ga", 0.0013, 0.5101, 0.5928], ["Ga", 0.1716, 0.8396, 0.5942], ["Ga", 0.0009, 0.0009, 0.597], ["Ga", 0.1591, 0.332, 0.5962], ["Ga", 0.3303, 0.666, 0.5983], ["Ga", 0.3331, 0.1745, 0.596], ["Ga", 0.4934, 0.5004, 0.591], ["Ga", 0.6644, 0.8298, 0.5934], ["Ga", 0.5015, 0.0033, 0.5956], ["Ga", 0.666, 0.3337, 0.5921], ["Ga", 0.827, 0.6631, 0.5952], ["Ga", 0.8299, 0.1641, 0.5939], ["N", 0.1706, 0.6733, 0.5806], ["N", 0.3364, 0.0073, 0.5816], ["N", 0.1629, 0.1674, 0.5815], ["N", 0.323, 0.4983, 0.5811], ["N", 0.4986, 0.8338, 0.5825], ["N", 0.5, 0.3352, 0.5803], ["N", 0.6646, 0.6659, 0.5798], ["N", 0.8334, 0.9999, 0.5818], ["N", 0.6671, 0.1659, 0.5804], ["N", 0.8311, 0.5021, 0.5798], ["N", 0.9975, 0.8316, 0.5828], ["N", 0.9942, 0.3355, 0.5823], ["Ga", 0.1683, 0.6682, 0.5397], ["Ga", 0.3341, 0.0014, 0.5401], ["Ga", 0.1663, 0.1668, 0.5404], ["Ga", 0.3305, 0.5, 0.5399], ["Ga", 0.4989, 0.833, 0.5406], ["Ga", 0.4994, 0.3327, 0.5392], ["Ga", 0.6672, 0.6668, 0.539], ["Ga", 0.834, 0.9999, 0.5399], ["Ga", 0.6666, 0.1659, 0.5393], ["Ga", 0.8332, 0.5008, 0.5391], ["Ga", 0.9996, 0.8331, 0.5405], ["Ga", 0.9997, 0.3336, 0.5401], ["N", 0.0, 0.5, 0.5262], ["N", 0.1667, 0.8333, 0.5262], ["N", 0.0, 0.0, 0.5262], ["N", 0.1667, 0.3333, 0.5262], ["N", 0.3333, 0.6667, 0.5262], ["N", 0.3333, 0.1667, 0.5262], ["N", 0.5, 0.5, 0.5262], ["N", 0.6667, 0.8333, 0.5262], ["N", 0.5, 0.0, 0.5262], ["N", 0.6667, 0.3333, 0.5262], ["N", 0.8333, 0.6667, 0.5262], ["N", 0.8333, 0.1667, 0.5262], ["Ga", 0.0, 0.5, 0.4848], ["Ga", 0.1667, 0.8333, 0.4848], ["Ga", 0.0, 0.0, 0.4848], ["Ga", 0.1667, 0.3333, 0.4848], ["Ga", 0.3333, 0.6667, 0.4848], ["Ga", 0.3333, 0.1667, 0.4848], ["Ga", 0.5, 0.5, 0.4848], ["Ga", 0.6667, 0.8333, 0.4848], ["Ga", 0.5, 0.0, 0.4848], ["Ga", 0.6667, 0.3333, 0.4848], ["Ga", 0.8333, 0.6667, 0.4848], ["Ga", 0.8333, 0.1667, 0.4848], ["N", 0.1667, 0.6667, 0.4712], ["N", 0.3333, 1.0, 0.4712], ["N", 0.1667, 0.1667, 0.4712], ["N", 0.3333, 0.5, 0.4712], ["N", 0.5, 0.8333, 0.4712], ["N", 0.5, 0.3333, 0.4712], ["N", 0.6667, 0.6667, 0.4712], ["N", 0.8333, 1.0, 0.4712], ["N", 0.6667, 0.1667, 0.4712], ["N", 0.8333, 0.5, 0.4712], ["N", 0.0, 0.8333, 0.4712], ["N", 1.0, 0.3333, 0.4712], ["Ga", 0.1667, 0.6667, 0.4297], ["Ga", 0.3333, 1.0, 0.4297], ["Ga", 0.1667, 0.1667, 0.4297], ["Ga", 0.3333, 0.5, 0.4297], ["Ga", 0.5, 0.8333, 0.4297], ["Ga", 0.5, 0.3333, 0.4297], ["Ga", 0.6667, 0.6667, 0.4297], ["Ga", 0.8333, 1.0, 0.4297], ["Ga", 0.6667, 0.1667, 0.4297], ["Ga", 0.8333, 0.5, 0.4297], ["Ga", 0.0, 0.8333, 0.4297], ["Ga", 1.0, 0.3333, 0.4297], ["N", 0.0, 0.5, 0.4161], ["N", 0.1667, 0.8333, 0.4161], ["N", 0.0, 0.0, 0.4161], ["N", 0.1667, 0.3333, 0.4161], ["N", 0.3333, 0.6667, 0.4161], ["N", 0.3333, 0.1667, 0.4161], ["N", 0.5, 0.5, 0.4161], ["N", 0.6667, 0.8333, 0.4161], ["N", 0.5, 0.0, 0.4161], ["N", 0.6667, 0.3333, 0.4161], ["N", 0.8333, 0.6667, 0.4161], ["N", 0.8333, 0.1667, 0.4161], ["Ga", 0.0, 0.5, 0.3746], ["Ga", 0.1667, 0.8333, 0.3746], ["Ga", 0.0, 0.0, 0.3746], ["Ga", 0.1667, 0.3333, 0.3746], ["Ga", 0.3333, 0.6667, 0.3746], ["Ga", 0.3333, 0.1667, 0.3746], ["Ga", 0.5, 0.5, 0.3746], ["Ga", 0.6667, 0.8333, 0.3746], ["Ga", 0.5, 0.0, 0.3746], ["Ga", 0.6667, 0.3333, 0.3746], ["Ga", 0.8333, 0.6667, 0.3746], ["Ga", 0.8333, 0.1667, 0.3746], ["N", 0.1667, 0.6667, 0.361], ["N", 0.3333, 1.0, 0.361], ["N", 0.1667, 0.1667, 0.361], ["N", 0.3333, 0.5, 0.361], ["N", 0.5, 0.8333, 0.361], ["N", 0.5, 0.3333, 0.361], ["N", 0.6667, 0.6667, 0.361], ["N", 0.8333, 1.0, 0.361], ["N", 0.6667, 0.1667, 0.361], ["N", 0.8333, 0.5, 0.361], ["N", 0.0, 0.8333, 0.361], ["N", 1.0, 0.3333, 0.361], ["H", 0.3333, 1.0, 0.3394], ["H", 0.1667, 0.1667, 0.3394], ["H", 0.3333, 0.5, 0.3394], ["H", 0.5, 0.8333, 0.3394], ["H", 0.6667, 0.6667, 0.3394], ["H", 0.6667, 0.1667, 0.3394], ["H", 0.8333, 0.5, 0.3394], ["H", 0.0, 0.8333, 0.3394], ["H", 1.0, 0.3333, 0.3394], ["Ga", 0.9954, 0.4982, 0.9996], ["Ga", 0.1709, 0.8357, 0.0024], ["Ga", 0.0042, 0.0048, 0.001], ["Ga", 0.17, 0.3388, 0.0021], ["Ga", 0.3358, 0.6736, 0.9971], ["Ga", 0.3296, 0.1638, 0.0018], ["Ga", 0.5041, 0.5044, 0.0063], ["Ga", 0.673, 0.842, 0.9973], ["Ga", 0.5036, 0.004, 0.001], ["Ga", 0.6631, 0.3304, 0.0021], ["Ga", 0.8435, 0.6722, 0.9999], ["Ga", 0.8359, 0.1683, 0.9984], ["N", 0.1666, 0.664, 0.0136], ["N", 0.3363, 0.0021, 0.0151], ["N", 0.1681, 0.1717, 0.0145], ["N", 0.3384, 0.5081, 0.0135], ["N", 0.5037, 0.8357, 0.013], ["N", 0.4961, 0.3331, 0.0146], ["N", 0.6727, 0.6723, 0.0126], ["N", 0.8369, 0.0042, 0.0133], ["N", 0.6711, 0.1682, 0.0138], ["N", 0.8297, 0.4993, 0.0144], ["N", 0.0056, 0.8392, 0.0148], ["N", 0.9994, 0.3339, 0.0137], ["Ga", 0.1668, 0.6656, 0.0548], ["Ga", 0.3338, 0.9997, 0.0559], ["Ga", 0.1664, 0.1668, 0.0556], ["Ga", 0.3328, 0.5018, 0.0556], ["Ga", 0.5005, 0.833, 0.0543], ["Ga", 0.4995, 0.3322, 0.0563], ["Ga", 0.6695, 0.6698, 0.0551], ["Ga", 0.8335, 0.0008, 0.0546], ["Ga", 0.6678, 0.1663, 0.0552], ["Ga", 0.8336, 0.5003, 0.0553], ["Ga", 0.0009, 0.8342, 0.0556], ["Ga", 0.9986, 0.333, 0.0549], ["N", 0.0, 0.5, 0.0686], ["N", 0.1667, 0.8333, 0.0686], ["N", 0.0, 0.0, 0.0686], ["N", 0.1667, 0.3333, 0.0686], ["N", 0.3333, 0.6667, 0.0686], ["N", 0.3333, 0.1667, 0.0686], ["N", 0.5, 0.5, 0.0686], ["N", 0.6667, 0.8333, 0.0686], ["N", 0.5, 0.0, 0.0686], ["N", 0.6667, 0.3333, 0.0686], ["N", 0.8333, 0.6667, 0.0686], ["N", 0.8333, 0.1667, 0.0686], ["Ga", 0.0, 0.5, 0.1101], ["Ga", 0.1667, 0.8333, 0.1101], ["Ga", 0.0, 0.0, 0.1101], ["Ga", 0.1667, 0.3333, 0.1101], ["Ga", 0.3333, 0.6667, 0.1101], ["Ga", 0.3333, 0.1667, 0.1101], ["Ga", 0.5, 0.5, 0.1101], ["Ga", 0.6667, 0.8333, 0.1101], ["Ga", 0.5, 0.0, 0.1101], ["Ga", 0.6667, 0.3333, 0.1101], ["Ga", 0.8333, 0.6667, 0.1101], ["Ga", 0.8333, 0.1667, 0.1101], ["N", 0.1667, 0.6667, 0.1237], ["N", 0.3333, 1.0, 0.1237], ["N", 0.1667, 0.1667, 0.1237], ["N", 0.3333, 0.5, 0.1237], ["N", 0.5, 0.8333, 0.1237], ["N", 0.5, 0.3333, 0.1237], ["N", 0.6667, 0.6667, 0.1237], ["N", 0.8333, 1.0, 0.1237], ["N", 0.6667, 0.1667, 0.1237], ["N", 0.8333, 0.5, 0.1237], ["N", 0.0, 0.8333, 0.1237], ["N", 1.0, 0.3333, 0.1237], ["Ga", 0.1667, 0.6667, 0.1652], ["Ga", 0.3333, 1.0, 0.1652], ["Ga", 0.1667, 0.1667, 0.1652], ["Ga", 0.3333, 0.5, 0.1652], ["Ga", 0.5, 0.8333, 0.1652], ["Ga", 0.5, 0.3333, 0.1652], ["Ga", 0.6667, 0.6667, 0.1652], ["Ga", 0.8333, 1.0, 0.1652], ["Ga", 0.6667, 0.1667, 0.1652], ["Ga", 0.8333, 0.5, 0.1652], ["Ga", 0.0, 0.8333, 0.1652], ["Ga", 1.0, 0.3333, 0.1652], ["N", 0.0, 0.5, 0.1788], ["N", 0.1667, 0.8333, 0.1788], ["N", 0.0, 0.0, 0.1788], ["N", 0.1667, 0.3333, 0.1788], ["N", 0.3333, 0.6667, 0.1788], ["N", 0.3333, 0.1667, 0.1788], ["N", 0.5, 0.5, 0.1788], ["N", 0.6667, 0.8333, 0.1788], ["N", 0.5, 0.0, 0.1788], ["N", 0.6667, 0.3333, 0.1788], ["N", 0.8333, 0.6667, 0.1788], ["N", 0.8333, 0.1667, 0.1788], ["Ga", 0.0, 0.5, 0.2203], ["Ga", 0.1667, 0.8333, 0.2203], ["Ga", 0.0, 0.0, 0.2203], ["Ga", 0.1667, 0.3333, 0.2203], ["Ga", 0.3333, 0.6667, 0.2203], ["Ga", 0.3333, 0.1667, 0.2203], ["Ga", 0.5, 0.5, 0.2203], ["Ga", 0.6667, 0.8333, 0.2203], ["Ga", 0.5, 0.0, 0.2203], ["Ga", 0.6667, 0.3333, 0.2203], ["Ga", 0.8333, 0.6667, 0.2203], ["Ga", 0.8333, 0.1667, 0.2203], ["N", 0.1667, 0.6667, 0.2338], ["N", 0.3333, 1.0, 0.2338], ["N", 0.1667, 0.1667, 0.2338], ["N", 0.3333, 0.5, 0.2338], ["N", 0.5, 0.8333, 0.2338], ["N", 0.5, 0.3333, 0.2338], ["N", 0.6667, 0.6667, 0.2338], ["N", 0.8333, 1.0, 0.2338], ["N", 0.6667, 0.1667, 0.2338], ["N", 0.8333, 0.5, 0.2338], ["N", 0.0, 0.8333, 0.2338], ["N", 1.0, 0.3333, 0.2338], ["H", 0.3333, 1.0, 0.2555], ["H", 0.1667, 0.1667, 0.2555], ["H", 0.3333, 0.5, 0.2555], ["H", 0.5, 0.8333, 0.2555], ["H", 0.6667, 0.6667, 0.2555], ["H", 0.6667, 0.1667, 0.2555], ["H", 0.8333, 0.5, 0.2555], ["H", 0.0, 0.8333, 0.2555], ["H", 1.0, 0.3333, 0.2555], ["O", 0.9725, 0.9426, 0.7235], ["Al", 0.8974, 0.9493, 0.7614], ["Al", 0.9707, 0.0008, 0.8836], ["O", 0.853, 0.1816, 0.9579], ["Al", 0.1617, 0.0689, 0.9388], ["Al", 0.0405, 0.6733, 0.9484], ["Al", 0.9436, 0.4112, 0.7093], ["N", 0.128, 0.4392, 0.7166], ["N", 0.3453, 0.9613, 0.9144], ["O", 0.9962, 0.7401, 0.6716], ["N", 0.9713, 0.4861, 0.9591], ["O", 0.0503, 0.9328, 0.911], ["Al", 0.7624, 0.7036, 0.8483], ["O", 0.6429, 0.4466, 0.7732], ["O", 0.2914, 0.3353, 0.6782], ["O", 0.7797, 0.6166, 0.6343], ["Al", 0.8335, 0.489, 0.6472], ["N", 0.7891, 0.3222, 0.7327], ["Al", 0.6664, 0.8032, 0.7916], ["O", 0.5871, 0.457, 0.6692], ["O", 0.5572, 0.183, 0.8003], ["Al", 0.1732, 0.8739, 0.8977], ["Al", 0.5366, 0.2164, 0.8358], ["Al", 0.4307, 0.0857, 0.7732], ["O", 0.3856, 0.5275, 0.8215], ["N", 0.5523, 0.349, 0.9046], ["Al", 0.9696, 0.2755, 0.6577], ["Al", 0.4192, 0.7232, 0.667], ["Al", 0.0695, 0.902, 0.6553], ["Al", 0.4757, 0.3843, 0.7547], ["O", 0.5514, 0.8747, 0.9158], ["N", 0.3331, 0.2032, 0.6354], ["O", 0.7024, 0.6936, 0.8137], ["O", 0.3662, 0.1994, 0.7696], ["O", 0.0639, 0.7521, 0.8058], ["O", 0.3118, 0.744, 0.7447], ["Al", 0.1274, 0.3336, 0.8788], ["O", 0.5261, 0.3089, 0.7235], ["O", 0.819, 0.9714, 0.7969], ["Sc", 0.8566, 0.8406, 0.9392], ["O", 0.5655, 0.1545, 0.682], ["N", 0.8686, 0.3594, 0.6712], ["Al", 0.6344, 0.6358, 0.6491], ["Al", 0.2621, 0.4533, 0.7956], ["N", 0.8633, 0.0416, 0.9062], ["N", 0.1936, 0.039, 0.6799], ["O", 0.2281, 0.6032, 0.7918], ["N", 0.064, 0.6829, 0.9084], ["O", 0.5137, 0.0541, 0.8482], ["Al", 0.4204, 0.3737, 0.6527], ["Sc", 0.1566, 0.6956, 0.6565], ["O", 0.2128, 0.9297, 0.7338], ["O", 0.315, 0.3958, 0.8758], ["Al", 0.1727, 0.3134, 0.7058], ["Al", 0.2078, 0.6248, 0.7174], ["Al", 0.8948, 0.4503, 0.8439], ["O", 0.7597, 0.6285, 0.7078], ["Sc", 0.7667, 0.4787, 0.9441], ["Sc", 0.7556, 0.3369, 0.7742], ["O", 0.4915, 0.0127, 0.9623], ["Sc", 0.3722, 0.0629, 0.6568], ["N", 0.8796, 0.6818, 0.9608], ["Sc", 0.656, 0.0503, 0.8168], ["Al", 0.6676, 0.0329, 0.7578], ["Al", 0.3759, 0.2766, 0.8856], ["Al", 0.58, 0.5369, 0.9035], ["N", 0.6806, 0.1498, 0.9029], ["Al", 0.0092, 0.3447, 0.9473], ["O", 0.6218, 0.3167, 0.9638], ["O", 0.2718, 0.176, 0.9124], ["N", 0.3247, 0.7805, 0.6916], ["O", 0.5275, 0.0466, 0.634], ["Al", 0.8889, 0.6309, 0.8926], ["O", 0.4818, 0.5183, 0.6295], ["O", 0.1258, 0.2722, 0.801], ["N", 0.4708, 0.5597, 0.9292], ["O", 0.1968, 0.8788, 0.6345], ["Sc", 0.9822, 0.0868, 0.8212], ["O", 0.6891, 0.8118, 0.6325], ["N", 0.6959, 0.8615, 0.9575], ["Al", 0.8329, 0.1582, 0.8797], ["O", 0.7677, 0.9156, 0.6853], ["O", 0.8081, 0.0296, 0.7395], ["O", 0.3039, 0.9135, 0.7849], ["N", 0.7343, 0.7691, 0.7589], ["O", 0.5944, 0.5871, 0.8663], ["O", 0.8015, 0.0874, 0.845], ["O", 0.1108, 0.2978, 0.6348], ["Al", 0.2035, 0.204, 0.7716], ["O", 0.171, 0.8948, 0.8619], ["Al", 0.3589, 0.783, 0.7802], ["O", 0.973, 0.7248, 0.7576], ["O", 0.3324, 0.3995, 0.769], ["O", 0.707, 0.3292, 0.8514], ["Al", 0.1619, 0.0429, 0.717], ["O", 0.5409, 0.6757, 0.6776], ["O", 0.0891, 0.6012, 0.8434], ["O", 0.5132, 0.5277, 0.7284], ["N", 0.8749, 0.6246, 0.8548], ["O", 0.4355, 0.2899, 0.8486], ["O", 0.6988, 0.3331, 0.6307], ["N", 0.0704, 0.0131, 0.7813], ["Al", 0.0788, 0.5974, 0.8056], ["Sc", 0.6528, 0.7267, 0.7175], ["Al", 0.0585, 0.7498, 0.8432], ["N", 0.3096, 0.6743, 0.6369], ["O", 0.0172, 0.0057, 0.9618], ["Al", 0.1205, 0.874, 0.7747], ["N", 0.518, 0.0488, 0.7412], ["O", 0.9055, 0.4553, 0.8048], ["O", 0.7632, 0.6531, 0.9114], ["O", 0.8389, 0.4532, 0.9046], ["Al", 0.2884, 0.5075, 0.9381], ["N", 0.1285, 0.424, 0.9145], ["O", 0.8104, 0.1279, 0.6386], ["Sc", 0.9639, 0.7336, 0.7142], ["Al", 0.685, 0.3082, 0.8894], ["O", 0.8875, 0.8811, 0.8558], ["O", 0.3061, 0.1368, 0.9632], ["N", 0.9951, 0.9987, 0.6378], ["Sc", 0.7893, 0.6426, 0.7789], ["Sc", 0.4998, 0.9768, 0.8874], ["Sc", 0.4625, 0.1674, 0.9365], ["N", 0.5474, 0.8743, 0.7875], ["Al", 0.6831, 0.192, 0.6525], ["Al", 0.3542, 0.8612, 0.9454], ["Al", 0.1539, 0.1713, 0.657], ["Al", 0.8959, 0.0395, 0.707], ["Al", 0.5989, 0.4675, 0.7055], ["O", 0.038, 0.6046, 0.7112], ["O", 0.998, 0.5589, 0.6303], ["Al", 0.7285, 0.0298, 0.9311], ["O", 0.0728, 0.161, 0.8648], ["O", 0.1844, 0.2003, 0.7323], ["N", 0.0141, 0.1822, 0.6849], ["Al", 0.6132, 0.212, 0.7175], ["N", 0.3499, 0.6916, 0.9564], ["O", 0.1872, 0.8222, 0.9628], ["O", 0.7587, 0.1631, 0.7834], ["Al", 0.4407, 0.4644, 0.8473], ["Al", 0.82, 0.9657, 0.6495], ["Al", 0.5273, 0.7403, 0.9396], ["O", 0.1707, 0.3688, 0.9637], ["Al", 0.3565, 0.8973, 0.7236], ["Al", 0.0309, 0.4983, 0.8973], ["N", 0.9645, 0.3549, 0.8694]]}, "structure_after_r2scan": {"lattice_angstrom": [[9.567, 5.524, 0.0], [-9.567, 5.524, 0.0], [0.0, 0.0, 47.165]], "sites_fractional": [["Ga", 0.0017, 0.5081, 0.5928], ["Ga", 0.1715, 0.8371, 0.5944], ["Ga", 0.001, 0.9983, 0.5968], ["Ga", 0.1587, 0.3292, 0.5963], ["Ga", 0.3307, 0.6644, 0.5983], ["Ga", 0.3333, 0.1725, 0.5958], ["Ga", 0.4937, 0.4983, 0.5912], ["Ga", 0.6647, 0.8274, 0.5936], ["Ga", 0.5015, 0.0014, 0.5954], ["Ga", 0.6667, 0.3314, 0.592], ["Ga", 0.8266, 0.66, 0.5953], ["Ga", 0.8296, 0.1616, 0.5941], ["N", 0.1709, 0.6717, 0.5806], ["N", 0.3361, 0.0051, 0.5815], ["N", 0.163, 0.1656, 0.5814], ["N", 0.3233, 0.496, 0.5813], ["N", 0.4993, 0.8323, 0.5824], ["N", 0.5008, 0.3337, 0.5803], ["N", 0.6648, 0.6637, 0.5798], ["N", 0.8334, 0.9979, 0.5817], ["N", 0.6676, 0.164, 0.5802], ["N", 0.8316, 0.5002, 0.5797], ["N", 0.9974, 0.829, 0.5827], ["N", 0.9941, 0.3333, 0.5823], ["Ga", 0.1684, 0.6682, 0.5399], ["Ga", 0.3341, 0.0012, 0.5403], ["Ga", 0.1663, 0.1666, 0.5404], ["Ga", 0.3305, 0.4998, 0.5402], ["Ga", 0.4991, 0.8328, 0.5407], ["Ga", 0.4996, 0.3327, 0.5394], ["Ga", 0.6672, 0.6665, 0.5391], ["Ga", 0.8339, 0.9998, 0.5401], ["Ga", 0.6667, 0.1657, 0.5393], ["Ga", 0.8333, 0.5007, 0.5392], ["Ga", 0.9996, 0.8327, 0.5407], ["Ga", 0.9995, 0.3334, 0.5402], ["N", 0.0, 0.5, 0.5262], ["N", 0.1667, 0.8333, 0.5262], ["N", 0.0, 0.0, 0.5262], ["N", 0.1667, 0.3333, 0.5262], ["N", 0.3333, 0.6667, 0.5262], ["N", 0.3333, 0.1667, 0.5262], ["N", 0.5, 0.5, 0.5262], ["N", 0.6667, 0.8333, 0.5262], ["N", 0.5, 0.0, 0.5262], ["N", 0.6667, 0.3333, 0.5262], ["N", 0.8333, 0.6667, 0.5262], ["N", 0.8333, 0.1667, 0.5262], ["Ga", 0.0, 0.5, 0.4848], ["Ga", 0.1667, 0.8333, 0.4848], ["Ga", 0.0, 0.0, 0.4848], ["Ga", 0.1667, 0.3333, 0.4848], ["Ga", 0.3333, 0.6667, 0.4848], ["Ga", 0.3333, 0.1667, 0.4848], ["Ga", 0.5, 0.5, 0.4848], ["Ga", 0.6667, 0.8333, 0.4848], ["Ga", 0.5, 0.0, 0.4848], ["Ga", 0.6667, 0.3333, 0.4848], ["Ga", 0.8333, 0.6667, 0.4848], ["Ga", 0.8333, 0.1667, 0.4848], ["N", 0.1667, 0.6667, 0.4712], ["N", 0.3333, 1.0, 0.4712], ["N", 0.1667, 0.1667, 0.4712], ["N", 0.3333, 0.5, 0.4712], ["N", 0.5, 0.8333, 0.4712], ["N", 0.5, 0.3333, 0.4712], ["N", 0.6667, 0.6667, 0.4712], ["N", 0.8333, 1.0, 0.4712], ["N", 0.6667, 0.1667, 0.4712], ["N", 0.8333, 0.5, 0.4712], ["N", 0.0, 0.8333, 0.4712], ["N", 1.0, 0.3333, 0.4712], ["Ga", 0.1667, 0.6667, 0.4297], ["Ga", 0.3333, 1.0, 0.4297], ["Ga", 0.1667, 0.1667, 0.4297], ["Ga", 0.3333, 0.5, 0.4297], ["Ga", 0.5, 0.8333, 0.4297], ["Ga", 0.5, 0.3333, 0.4297], ["Ga", 0.6667, 0.6667, 0.4297], ["Ga", 0.8333, 1.0, 0.4297], ["Ga", 0.6667, 0.1667, 0.4297], ["Ga", 0.8333, 0.5, 0.4297], ["Ga", 0.0, 0.8333, 0.4297], ["Ga", 1.0, 0.3333, 0.4297], ["N", 0.0, 0.5, 0.4161], ["N", 0.1667, 0.8333, 0.4161], ["N", 0.0, 0.0, 0.4161], ["N", 0.1667, 0.3333, 0.4161], ["N", 0.3333, 0.6667, 0.4161], ["N", 0.3333, 0.1667, 0.4161], ["N", 0.5, 0.5, 0.4161], ["N", 0.6667, 0.8333, 0.4161], ["N", 0.5, 0.0, 0.4161], ["N", 0.6667, 0.3333, 0.4161], ["N", 0.8333, 0.6667, 0.4161], ["N", 0.8333, 0.1667, 0.4161], ["Ga", 0.0, 0.5, 0.3746], ["Ga", 0.1667, 0.8333, 0.3746], ["Ga", 0.0, 0.0, 0.3746], ["Ga", 0.1667, 0.3333, 0.3746], ["Ga", 0.3333, 0.6667, 0.3746], ["Ga", 0.3333, 0.1667, 0.3746], ["Ga", 0.5, 0.5, 0.3746], ["Ga", 0.6667, 0.8333, 0.3746], ["Ga", 0.5, 0.0, 0.3746], ["Ga", 0.6667, 0.3333, 0.3746], ["Ga", 0.8333, 0.6667, 0.3746], ["Ga", 0.8333, 0.1667, 0.3746], ["N", 0.1667, 0.6667, 0.361], ["N", 0.3333, 1.0, 0.361], ["N", 0.1667, 0.1667, 0.361], ["N", 0.3333, 0.5, 0.361], ["N", 0.5, 0.8333, 0.361], ["N", 0.5, 0.3333, 0.361], ["N", 0.6667, 0.6667, 0.361], ["N", 0.8333, 1.0, 0.361], ["N", 0.6667, 0.1667, 0.361], ["N", 0.8333, 0.5, 0.361], ["N", 0.0, 0.8333, 0.361], ["N", 1.0, 0.3333, 0.361], ["H", 0.3333, 1.0, 0.3394], ["H", 0.1667, 0.1667, 0.3394], ["H", 0.3333, 0.5, 0.3394], ["H", 0.5, 0.8333, 0.3394], ["H", 0.6667, 0.6667, 0.3394], ["H", 0.6667, 0.1667, 0.3394], ["H", 0.8333, 0.5, 0.3394], ["H", 0.0, 0.8333, 0.3394], ["H", 1.0, 0.3333, 0.3394], ["Ga", 0.995, 0.4956, 0.9992], ["Ga", 0.1706, 0.834, 0.0021], ["Ga", 0.0036, 0.0027, 0.0007], ["Ga", 0.1699, 0.3372, 0.0021], ["Ga", 0.3362, 0.672, 0.9969], ["Ga", 0.3289, 0.1618, 0.0012], ["Ga", 0.5037, 0.5029, 0.0053], ["Ga", 0.6736, 0.8405, 0.997], ["Ga", 0.5033, 0.002, 0.0007], ["Ga", 0.6621, 0.3282, 0.0018], ["Ga", 0.8438, 0.6699, 0.9996], ["Ga", 0.8358, 0.1664, 0.9981], ["N", 0.1666, 0.6626, 0.0134], ["N", 0.3362, 0.0005, 0.0149], ["N", 0.1679, 0.1698, 0.0143], ["N", 0.3383, 0.5067, 0.0134], ["N", 0.504, 0.8343, 0.0129], ["N", 0.4953, 0.3314, 0.0142], ["N", 0.6729, 0.6705, 0.0124], ["N", 0.837, 0.003, 0.0133], ["N", 0.6709, 0.1664, 0.0136], ["N", 0.8294, 0.4967, 0.0142], ["N", 0.0058, 0.8378, 0.0146], ["N", 0.9993, 0.332, 0.0137], ["Ga", 0.1668, 0.6654, 0.0546], ["Ga", 0.3338, 0.9996, 0.0557], ["Ga", 0.1663, 0.1666, 0.0554], ["Ga", 0.3331, 0.5019, 0.0554], ["Ga", 0.5005, 0.833, 0.0542], ["Ga", 0.4993, 0.3322, 0.056], ["Ga", 0.6694, 0.6694, 0.0548], ["Ga", 0.8335, 0.0007, 0.0545], ["Ga", 0.6678, 0.166, 0.055], ["Ga", 0.8335, 0.5, 0.0551], ["Ga", 0.0009, 0.8341, 0.0554], ["Ga", 0.9985, 0.3328, 0.0549], ["N", 0.0, 0.5, 0.0686], ["N", 0.1667, 0.8333, 0.0686], ["N", 0.0, 0.0, 0.0686], ["N", 0.1667, 0.3333, 0.0686], ["N", 0.3333, 0.6667, 0.0686], ["N", 0.3333, 0.1667, 0.0686], ["N", 0.5, 0.5, 0.0686], ["N", 0.6667, 0.8333, 0.0686], ["N", 0.5, 0.0, 0.0686], ["N", 0.6667, 0.3333, 0.0686], ["N", 0.8333, 0.6667, 0.0686], ["N", 0.8333, 0.1667, 0.0686], ["Ga", 0.0, 0.5, 0.1101], ["Ga", 0.1667, 0.8333, 0.1101], ["Ga", 0.0, 0.0, 0.1101], ["Ga", 0.1667, 0.3333, 0.1101], ["Ga", 0.3333, 0.6667, 0.1101], ["Ga", 0.3333, 0.1667, 0.1101], ["Ga", 0.5, 0.5, 0.1101], ["Ga", 0.6667, 0.8333, 0.1101], ["Ga", 0.5, 0.0, 0.1101], ["Ga", 0.6667, 0.3333, 0.1101], ["Ga", 0.8333, 0.6667, 0.1101], ["Ga", 0.8333, 0.1667, 0.1101], ["N", 0.1667, 0.6667, 0.1237], ["N", 0.3333, 1.0, 0.1237], ["N", 0.1667, 0.1667, 0.1237], ["N", 0.3333, 0.5, 0.1237], ["N", 0.5, 0.8333, 0.1237], ["N", 0.5, 0.3333, 0.1237], ["N", 0.6667, 0.6667, 0.1237], ["N", 0.8333, 1.0, 0.1237], ["N", 0.6667, 0.1667, 0.1237], ["N", 0.8333, 0.5, 0.1237], ["N", 0.0, 0.8333, 0.1237], ["N", 1.0, 0.3333, 0.1237], ["Ga", 0.1667, 0.6667, 0.1652], ["Ga", 0.3333, 1.0, 0.1652], ["Ga", 0.1667, 0.1667, 0.1652], ["Ga", 0.3333, 0.5, 0.1652], ["Ga", 0.5, 0.8333, 0.1652], ["Ga", 0.5, 0.3333, 0.1652], ["Ga", 0.6667, 0.6667, 0.1652], ["Ga", 0.8333, 1.0, 0.1652], ["Ga", 0.6667, 0.1667, 0.1652], ["Ga", 0.8333, 0.5, 0.1652], ["Ga", 0.0, 0.8333, 0.1652], ["Ga", 1.0, 0.3333, 0.1652], ["N", 0.0, 0.5, 0.1788], ["N", 0.1667, 0.8333, 0.1788], ["N", 0.0, 0.0, 0.1788], ["N", 0.1667, 0.3333, 0.1788], ["N", 0.3333, 0.6667, 0.1788], ["N", 0.3333, 0.1667, 0.1788], ["N", 0.5, 0.5, 0.1788], ["N", 0.6667, 0.8333, 0.1788], ["N", 0.5, 0.0, 0.1788], ["N", 0.6667, 0.3333, 0.1788], ["N", 0.8333, 0.6667, 0.1788], ["N", 0.8333, 0.1667, 0.1788], ["Ga", 0.0, 0.5, 0.2203], ["Ga", 0.1667, 0.8333, 0.2203], ["Ga", 0.0, 0.0, 0.2203], ["Ga", 0.1667, 0.3333, 0.2203], ["Ga", 0.3333, 0.6667, 0.2203], ["Ga", 0.3333, 0.1667, 0.2203], ["Ga", 0.5, 0.5, 0.2203], ["Ga", 0.6667, 0.8333, 0.2203], ["Ga", 0.5, 0.0, 0.2203], ["Ga", 0.6667, 0.3333, 0.2203], ["Ga", 0.8333, 0.6667, 0.2203], ["Ga", 0.8333, 0.1667, 0.2203], ["N", 0.1667, 0.6667, 0.2338], ["N", 0.3333, 1.0, 0.2338], ["N", 0.1667, 0.1667, 0.2338], ["N", 0.3333, 0.5, 0.2338], ["N", 0.5, 0.8333, 0.2338], ["N", 0.5, 0.3333, 0.2338], ["N", 0.6667, 0.6667, 0.2338], ["N", 0.8333, 1.0, 0.2338], ["N", 0.6667, 0.1667, 0.2338], ["N", 0.8333, 0.5, 0.2338], ["N", 0.0, 0.8333, 0.2338], ["N", 1.0, 0.3333, 0.2338], ["H", 0.3333, 1.0, 0.2555], ["H", 0.1667, 0.1667, 0.2555], ["H", 0.3333, 0.5, 0.2555], ["H", 0.5, 0.8333, 0.2555], ["H", 0.6667, 0.6667, 0.2555], ["H", 0.6667, 0.1667, 0.2555], ["H", 0.8333, 0.5, 0.2555], ["H", 0.0, 0.8333, 0.2555], ["H", 1.0, 0.3333, 0.2555], ["O", 0.9739, 0.934, 0.7232], ["Al", 0.8999, 0.9399, 0.7617], ["Al", 0.9699, 0.9938, 0.8834], ["O", 0.8535, 0.178, 0.9578], ["Al", 0.1591, 0.0628, 0.9386], ["Al", 0.0412, 0.668, 0.948], ["Al", 0.9442, 0.4042, 0.7087], ["N", 0.1265, 0.4319, 0.7165], ["N", 0.3455, 0.9524, 0.9138], ["O", 0.9953, 0.7364, 0.6711], ["N", 0.9724, 0.4813, 0.9588], ["O", 0.0487, 0.9249, 0.9114], ["Al", 0.7583, 0.6898, 0.849], ["O", 0.6486, 0.439, 0.7734], ["O", 0.2892, 0.3299, 0.6782], ["O", 0.7786, 0.6105, 0.6341], ["Al", 0.8348, 0.4841, 0.6475], ["N", 0.7908, 0.3158, 0.7321], ["Al", 0.6691, 0.7913, 0.7917], ["O", 0.5859, 0.4505, 0.6694], ["O", 0.5575, 0.1704, 0.8004], ["Al", 0.1717, 0.8669, 0.8975], ["Al", 0.536, 0.2053, 0.8356], ["Al", 0.4308, 0.076, 0.7732], ["O", 0.3831, 0.5189, 0.8219], ["N", 0.5493, 0.3378, 0.9039], ["Al", 0.9686, 0.2684, 0.6578], ["Al", 0.4203, 0.7182, 0.6673], ["Al", 0.0704, 0.8979, 0.6552], ["Al", 0.4807, 0.3779, 0.7552], ["O", 0.559, 0.8649, 0.914], ["N", 0.3324, 0.1999, 0.6351], ["O", 0.7021, 0.6815, 0.8143], ["O", 0.3693, 0.1917, 0.7693], ["O", 0.059, 0.7431, 0.806], ["O", 0.3116, 0.7355, 0.7445], ["Al", 0.1256, 0.3227, 0.879], ["O", 0.5281, 0.3026, 0.7236], ["O", 0.8208, 0.9601, 0.797], ["Sc", 0.8563, 0.8327, 0.9389], ["O", 0.5662, 0.148, 0.682], ["N", 0.8685, 0.353, 0.6707], ["Al", 0.6353, 0.6309, 0.6497], ["Al", 0.2624, 0.4456, 0.7954], ["N", 0.871, 0.0452, 0.906], ["N", 0.194, 0.034, 0.6796], ["O", 0.2269, 0.594, 0.7915], ["N", 0.063, 0.6755, 0.9081], ["O", 0.5117, 0.0429, 0.8483], ["Al", 0.4194, 0.3696, 0.653], ["Sc", 0.1553, 0.6892, 0.6574], ["O", 0.2161, 0.9239, 0.7334], ["O", 0.3135, 0.3848, 0.8759], ["Al", 0.171, 0.306, 0.706], ["Al", 0.2079, 0.6172, 0.7172], ["Al", 0.894, 0.4409, 0.8439], ["O", 0.7612, 0.623, 0.7071], ["Sc", 0.7691, 0.4728, 0.9438], ["Sc", 0.7586, 0.3255, 0.7738], ["O", 0.4909, 0.0069, 0.9619], ["Sc", 0.3723, 0.0591, 0.6569], ["N", 0.881, 0.6766, 0.9606], ["Sc", 0.655, 0.039, 0.8166], ["Al", 0.6644, 0.0175, 0.7579], ["Al", 0.3731, 0.2643, 0.8849], ["Al", 0.576, 0.5252, 0.904], ["N", 0.6799, 0.1415, 0.9027], ["Al", 0.0102, 0.3393, 0.947], ["O", 0.6218, 0.3133, 0.9634], ["O", 0.2698, 0.165, 0.9119], ["N", 0.3259, 0.7751, 0.6915], ["O", 0.5276, 0.0458, 0.6335], ["Al", 0.8868, 0.6215, 0.8925], ["O", 0.483, 0.5144, 0.6297], ["O", 0.1238, 0.2655, 0.7997], ["N", 0.4713, 0.553, 0.93], ["O", 0.1975, 0.8748, 0.6343], ["Sc", 0.9844, 0.0851, 0.8203], ["O", 0.6899, 0.8071, 0.6323], ["N", 0.6975, 0.8583, 0.9572], ["Al", 0.8335, 0.1531, 0.879], ["O", 0.7696, 0.9077, 0.6851], ["O", 0.8042, 0.0138, 0.7394], ["O", 0.304, 0.903, 0.7847], ["N", 0.7417, 0.7579, 0.7595], ["O", 0.5904, 0.5758, 0.8669], ["O", 0.8021, 0.0796, 0.8447], ["O", 0.1086, 0.2918, 0.6345], ["Al", 0.2065, 0.1969, 0.7712], ["O", 0.1661, 0.8866, 0.8618], ["Al", 0.3592, 0.7725, 0.78], ["O", 0.9793, 0.7151, 0.7571], ["O", 0.3363, 0.3925, 0.7693], ["O", 0.7056, 0.3168, 0.8514], ["Al", 0.1636, 0.0358, 0.7169], ["O", 0.5413, 0.6697, 0.6779], ["O", 0.0901, 0.5953, 0.8435], ["O", 0.5179, 0.523, 0.7291], ["N", 0.871, 0.6096, 0.8547], ["O", 0.4343, 0.28, 0.848], ["O", 0.7016, 0.3295, 0.6302], ["N", 0.0737, 0.0061, 0.7807], ["Al", 0.0794, 0.5903, 0.8058], ["Sc", 0.6571, 0.7216, 0.7185], ["Al", 0.0546, 0.74, 0.8435], ["N", 0.312, 0.6751, 0.6369], ["O", 0.0155, 0.9996, 0.9617], ["Al", 0.1224, 0.8659, 0.7748], ["N", 0.5196, 0.0405, 0.7412], ["O", 0.9067, 0.4474, 0.8048], ["O", 0.76, 0.6392, 0.912], ["O", 0.8389, 0.444, 0.9044], ["Al", 0.2886, 0.502, 0.9383], ["N", 0.1295, 0.4182, 0.9142], ["O", 0.8096, 0.1221, 0.6381], ["Sc", 0.9651, 0.7269, 0.7139], ["Al", 0.6841, 0.2997, 0.8893], ["O", 0.8787, 0.8626, 0.8586], ["O", 0.3045, 0.1312, 0.9628], ["N", 0.9958, 0.9937, 0.6373], ["Sc", 0.7988, 0.6338, 0.7801], ["Sc", 0.501, 0.9662, 0.8873], ["Sc", 0.4616, 0.1616, 0.936], ["N", 0.5488, 0.8613, 0.7865], ["Al", 0.6839, 0.1888, 0.6525], ["Al", 0.3516, 0.8562, 0.9456], ["Al", 0.1537, 0.1662, 0.6571], ["Al", 0.8964, 0.0306, 0.7071], ["Al", 0.6003, 0.4618, 0.7057], ["O", 0.0404, 0.5988, 0.7086], ["O", 0.999, 0.5566, 0.6301], ["Al", 0.7321, 0.0266, 0.9302], ["O", 0.074, 0.1514, 0.8638], ["O", 0.1847, 0.193, 0.7321], ["N", 0.0129, 0.1739, 0.6846], ["Al", 0.6143, 0.2048, 0.7176], ["N", 0.351, 0.6884, 0.9559], ["O", 0.1862, 0.818, 0.9626], ["O", 0.7578, 0.1495, 0.783], ["Al", 0.4386, 0.4548, 0.8473], ["Al", 0.821, 0.9602, 0.6497], ["Al", 0.5289, 0.7355, 0.9394], ["O", 0.1709, 0.3638, 0.9636], ["Al", 0.3574, 0.8897, 0.7236], ["Al", 0.0307, 0.4907, 0.8967], ["N", 0.967, 0.3478, 0.8688]]}, "definitions": "The barrier for holes is the channel's valence edge less the insulator's, and that for electrons is the insulator's conduction edge less the channel's. By our own rule, the glass's valence edge passes over one filled level for every 20 anions, which in oxides usually puts it 0.2 to 0.7 eV under the highest, and with nitrogen can put it further. Its conduction edge passes over up to as many empty levels that are spread over fewer than ten atoms.", "run_times": ["r²SCAN and HSE06 on the channel's crystal (4 atoms): 11 s on 16 vCPUs (Intel Xeon).", "melt, quench and vibrations of the glass with PET-MAD, 6 runs (127 atoms): 2,726 to 3,466 s each on 4 vCPUs (AMD EPYC).", "r²SCAN relaxation of the glass in the DFT code, 6 runs (127 atoms): 170 to 368 s each on 16 vCPUs (Intel Xeon).", "levels of the glass in the DFT code, once with HSE06 and twice with dielectric-dependent PBE0, 6 runs (127 atoms): 301 to 495 s each on 16 vCPUs (Intel Xeon).", "melt and quench of the insulator on the channel with PET-MAD, 10 runs (314 atoms): 1,390 to 2,161 s each on 16 vCPUs (AMD EPYC).", "r²SCAN relaxation of the stack in the DFT code, 10 runs (404 atoms): 426 to 884 s each on 16 vCPUs (Intel Xeon)."]}